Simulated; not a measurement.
{"formula": "EuAuGe", "space_group": "Imm2", "property": "Mössbauer parameters", "of": {"nucleus": "151Eu"}, "method": {"name": "r²SCAN", "program": "dft", "known_error": "In our tests its isomer shifts missed 26 measured ones by 1.3 mm/s on average, of a range of 14."}, "notes": ["The parameters are for atoms at rest. Velocities are for the γ ray of 21.54 keV. The coupling is eQVzz, for the ground level's tabulated quadrupole moment Q of +903 mb (Stone, IAEA, INDC(NDS)-0833, 2021). A site's number counts its element's sites in the structure's order.", "The isomer shift is against EuF₃, from the density at the nucleus by a straight line that is fitted to the measured shifts of 26 sites. It spreads the shifts of Eu(II) about half as widely again as they are measured. For Eu(III) it has held only in oxides and a fluoride. Beside Cl and Br, r²SCAN left that ion partly divalent, and its shift 4 mm/s too low. We haven't compared this nucleus's calculated couplings with measured ones.", "Spin–orbit coupling is left out, which can move the gradients at and beside Eu and Au. In our tests it moved some heavy elements' by next to nothing, and Bi's in Bi₂Se₃ by over half.", "The gradients are those of the magnetic state, whose order, uneven filling of the orbitals or slight distortion can give a site a gradient or an asymmetry that the structure's symmetry forbids.", "In a metal, Eu that is really trivalent or of intermediate valence can come out too nearly divalent, with a shift that is several mm/s too low.", "The remaining notes are on the crystal's structure and ground state.", "r²SCAN puts Eu's filled 4f levels too high, which narrows the gap of a compound of divalent Eu or closes it, and its volume can be 5% too small.", "r²SCAN can choose the wrong magnetic order in a metal."], "structure": {"cell": {"a": 4.59, "b": 7.388, "c": 7.875}, "sites": [["Eu", "2a", 0, 0, 0], ["Eu", "2b", 0, 0.5, 0.0732], ["Au", "4d", 0, 0.2177, 0.371], ["Ge", "4d", 0, 0.3116, 0.7026]], "relaxed_in": "r²SCAN", "starting_structure": "a measured one from the Crystallography Open Database"}, "values": {"sites": {"Eu1": {"isomer_shift_mm_per_s": -9.0, "quadrupole_coupling_mm_per_s": 5.58, "Vzz_1e21_V_per_m2": 4.44, "asymmetry": 0.41, "Vzz_axis": "along c"}, "Eu2": {"isomer_shift_mm_per_s": -9.1, "quadrupole_coupling_mm_per_s": 3.39, "Vzz_1e21_V_per_m2": 2.7, "asymmetry": 0.43, "Vzz_axis": "along a"}}, "mean_isomer_shift_mm_per_s": -9.0}, "ground_state": {"method": "r²SCAN", "program": "dft", "energy_above_hull_meV_per_atom": 0, "magnetic_order": "ferromagnetic"}, "notes_on_the_results": {"notes": ["No hyperfine field is given, since in our tests at Eu and Gd its contact part was 3 to 8 times the whole measured field.", "The remaining notes are on the crystal's structure and ground state.", "Spin–orbit coupling takes the ground state's density of states at the Fermi level from 0.45 to 0.58 per eV per atom."]}, "run_times": {"this_property": ["r²SCAN single point with electric field gradients, 2 runs (6 atoms, spin-polarised): 71 s (1,440 k-points) and 2.1 min (3,072 k-points) on 16 vCPUs (AMD EPYC)."]}}